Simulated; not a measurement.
{"formula": "YbCu2", "space_group": "Imma", "property": "Raman spectrum", "method": {"name": "harmonic modes at Γ, from force constants by perturbation theory in r²SCAN", "program": "The DFT code, with our own scripts for the modes and their symmetries", "known_error": "In our tests on 8 metals, half of 23 measured Raman lines were met within 2.1%, but three were 13 to 15% off."}, "notes": ["The lines' areas aren't calculated.", "The k-points can move a metal's low modes far: in our tests a denser mesh raised one by half in one metal, and made a large imaginary one real in another.", "The values leave out spin–orbit coupling.", "The remaining notes are on the crystal's structure and ground state.", "r²SCAN binds trivalent Yb too weakly, by about 0.6 eV for each Yb atom beyond its usual error, and divalent YbCl₂ by 0.4, in our tests against measurement. It also puts Yb's filled 4f levels too high, which narrows the gap of a compound of divalent Yb or closes it."], "caution": "Some of these results are doubtful; see the notes after them.", "structure": {"cell": {"a": 4.231, "b": 6.793, "c": 7.244}, "sites": [["Yb", "4e", 0, 0.25, 0.0478], ["Cu", "8h", 0, 0.0585, 0.663]], "relaxed_in": "r²SCAN", "starting_structure": "a measured one from the Crystallography Open Database"}, "values": {"lines_allowed_by_symmetry": 9, "strongest_line_cm-1": null, "strongest_line_percent_of_area": null, "strongest_line_efficiency_1e-9_per_cm_per_sr": null, "total_efficiency_1e-9_per_cm_per_sr": null, "lines": [{"frequency_cm-1": 77, "symmetry": "Ag", "kinetic_energy_and_motion": "Yb 77%, Cu 23%"}, {"frequency_cm-1": 92, "symmetry": "B2g", "kinetic_energy_and_motion": "Yb 99%"}, {"frequency_cm-1": 96, "symmetry": "B3g", "kinetic_energy_and_motion": "Yb 77%, Cu 23%"}, {"frequency_cm-1": 108, "symmetry": "B1g", "kinetic_energy_and_motion": "Cu 100%"}, {"frequency_cm-1": 111, "symmetry": "B3g", "kinetic_energy_and_motion": "Cu 91%"}, {"frequency_cm-1": 146, "symmetry": "Ag", "kinetic_energy_and_motion": "Cu 77%, Yb 23%"}, {"frequency_cm-1": 166, "symmetry": "B3g", "kinetic_energy_and_motion": "Cu 86%"}, {"frequency_cm-1": 181, "symmetry": "Ag", "kinetic_energy_and_motion": "Cu 100%"}, {"frequency_cm-1": 195, "symmetry": "B2g", "kinetic_energy_and_motion": "Cu 99%"}], "optical_modes_by_where_symmetry_allows_them": {"Raman": "3Ag + B1g + 2B2g + 3B3g", "infrared": "2B1u + 2B2u + B3u", "neither Raman nor infrared": "Au"}}, "ground_state": {"method": "r²SCAN", "program": "dft", "energy_above_hull_meV_per_atom": 0, "magnetic_order": "none"}, "notes_on_the_results": {"notes": ["In r²SCAN the crystal has no gap, so any laser would be in resonance.", "A separate calculation of its harmonic spectrum, by frozen waves, found no imaginary mode at its own wavevectors.", "The remaining notes are on the crystal's structure and ground state.", "Learned potentials relaxed some other structures of this formula and put them higher, and DFT didn't calculate them, so one may still be lower.", "Spin–orbit coupling takes the ground state's density of states at the Fermi level from 0.57 to 1.22 per eV per atom. So large a change may come from a sharp peak, and is then unreliable."]}, "run_times": {"this_property": ["r²SCAN DFPT Γ-point phonons with their ground state (6 atoms, 864 k-points): 23 min on 16 vCPUs (Intel Xeon)."]}}